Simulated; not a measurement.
{"formula": "La2In", "space_group": "Pnma", "property": "magnetic ground state among collinear orders", "method": {"name": "r²SCAN", "program": "dft", "known_error": "On metals with no moment on V to Ni or in an f shell in our tests, it told rightly whether a magnet has a net moment or is an antiferromagnet in 4 of 7, gave moments to 7 of 18 that have no magnetic order, and made weak magnets' moments several times too large. Its competing phases and elements may have used any of our builds. Put on one zero, their energies agreed within 0.13 meV per atom in nine of ten, but about one magnetic run in fifty ended in another state."}, "notes": ["The moments are spins alone, and a site's is that within a sphere whose radius is about 0.4 of its atom's shortest bond.", "A label such as La1 counts that element's sites, in the structure's order.", "The polarisation is averaged over about 0.1 eV."], "caution": "Some of these results are doubtful; see the notes after them.", "values": {"magnetic_order": "ferromagnetic", "kind_of_order_is_decided_in_this_method": false, "net_moment_μB_per_formula_unit": 0.87, "magnetisation_T": 0.1, "site_moments_μB": {"La1": 0.34, "La2": 0.15, "In": -0.06}, "spin_polarisation_at_fermi_level_percent": 51, "list_of_orders": [{"order": "parallel spins", "energy_meV_per_magnetic_atom": 0}, {"order": "no moments", "energy_meV_per_magnetic_atom": 9.5}]}, "structure": {"cell": {"a": 7.1, "b": 5.592, "c": 10.052}, "sites": [["La", "4c", 0.0027, 0.25, 0.2135], ["La", "4c", 0.2234, 0.25, 0.5818], ["In", "4c", 0.2384, 0.25, 0.908]], "relaxed_in": "r²SCAN", "starting_structure": "a calculated one from the Alexandria database"}, "ground_state": {"method": "r²SCAN", "program": "dft", "energy_above_hull_meV_per_atom": 4}, "notes_on_the_results": {"notes": ["By their coarse meshes of k-points, the list's energies can be several meV off.", "The magnetic order is undecided, since the lowest states are too close to rank with confidence. One of them has no moments, and the values are for another. DFT often gives a metal weak moments that the real one lacks, so this one's may not be real.", "This is the lowest state found from 53 collinear starts. The list's distances and energies, per magnetic atom, are from rougher runs with fewer k-points, on the structure relaxed from parallel spins. With the two compared states relaxed and with the full k-points, the best other state lies 2.6 meV per magnetic atom higher. The atoms that count as magnetic here are half of the La."]}}